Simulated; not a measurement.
{"fragment": "Ru(dmpd)2", "formula": "RuC14H22", "covered_by": "dmpd*, 1 in the cell, or 0.6 a nm²", "abbreviations": {"dmpd": "2,4-dimethylpentadienyl, C7H11"}, "face": "Ru(0001)", "about": "Part of a network of reactions for the thermal atomic layer deposition of Ru on itself. The slab was cut from the crystal at rev-vdW-DF2's lattice (a = 2.711, c = 4.276 Å), and is 6.4 Å thick, with its lowest 50% of atoms held. In rev-vdW-DF2's tests of this slab with Cl, CO and an adatom, a finer k-mesh than the energies' moved an energy of adsorption by up to 0.01 eV (0.5%), a wider cell (where the site was the same) by 0.01 eV (0.6%), and more held layers by 0.07 eV (3.3%), where the percentages are of those energies' mean size.", "method": "Plane-wave PAW DFT in our DFT code. rev-vdW-DF2 made the structures and vibrations, from starts that learned potentials proposed, and r²SCAN+rVV10, optB88-vdW and RPBE are single points on those structures. optB88-vdW is close kin to rev-vdW-DF2, so their agreement shows little. RPBE has no dispersion, so it binds large fragments too weakly, to the slab and to each other. A star marks what is adsorbed. Energies are electronic, with no zero-point energy unless they say so. PET-MAD ran with D3 dispersion. The slab is Ru100, with its lowest 50 atoms held, in a cell of 1.59 nm² by 30 Å, with a dipole correction. Its k-mesh is 2×2 shifted for structures and 3×3 shifted for energies, which are extrapolated from a Gaussian smearing of 0.2 eV. Each energy had a search for lower electronic states. rev-vdW-DF2's also tested for a magnet, and the other methods have spin only where it found one. In a bond or a structure the slab's atoms are marked (s) and the layer's (l), and z is from the slab's highest atom under the layer alone. Atoms count as bonded within 1.22 times the sum of their covalent radii plus 0.1 Å, and hollows of different stacking aren't told apart. Wavenumbers are with the slab held still, so by the reduced mass the stretch of a bond to one of its atoms is too low, by up to about half where that atom is much the lighter. The layer is held still too, so the stretch of a heavy atom's bond to one of its light atoms can be several times too low. The layer's copies are spectators, and whatever the equation names is added to them. Every structure has that same count, which stay whole on the slab but are arranged anew, and its energy is taken against the layer alone, as its own search arranged it, which needn't be the lowest way. What is added can squeeze the spectators into the rest of a small cell, which can cost more than on a wide face at this coverage. Only a metal atom that is added, bare or in a complex, may bond to spectators, and not if one of its ligands is their like. Any other bond to one counts as another species, and so as another step. Whether such a layer would form, or last at a process's temperature, isn't tested here.", "the_layer_alone_in_rev-vdW-DF2": {"copies_by_their_bonds": {"C to 1 Ru (×3); C to 3 Ru (×2); H to 1 Ru": 1}}, "known_errors": ["Against 9 binding energies of H, O and small molecules on Ru, Rh and Ir, derived from measurements, the mean absolute error was 0.33 eV (29% of the mean size) in rev-vdW-DF2, 0.49 (43%) in r²SCAN+rVV10, 0.33 (29%) in optB88-vdW and 0.29 (25%) in RPBE. In rev-vdW-DF2, all of them were too strong. RPBE's error is mostly that of NH₃ and two alkanes, which it binds too weakly or not at all. In rev-vdW-DF2, 7 differences between them of over 0.2 eV (0.61 on average) were 25% off, and 100% had the right sign. So rev-vdW-DF2 missed our pass mark (0.2 eV and 25%, with differences under 50% off and 85% right in sign). Trends between faces are barely tested. No measured case had a halogen, a precursor or a large ligand, or was on Mo or a compound.", "In all 26 whole reactions that were checked against tabulated enthalpies (of metal halides, carbonyls and RuO₄), all four methods put the way from the gaseous precursor to the film too far uphill, by a mean 1.6 to 1.9 eV a molecule (47% to 57% of the mean size). Their spread doesn't show this error, and how it's shared among the steps is unknown.", "That check is of clean faces. Among spectators only two values were checked, water's binding among O on Ru and CO's barrier to burning among O on Rh (with 0.44 of a layer, against the measured 0.5), and the mean absolute error was 0.18 eV (20% of the mean size) in rev-vdW-DF2, 0.33 (37%) in r²SCAN+rVV10, 0.18 (21%) in optB88-vdW and 0.27 (30%) in RPBE. These are too few for a pass.", "A lower arrangement may exist. A fragment that is no step's reactant has seldom had such a start.", "Of 161 random states and tops on covered faces, a search twice as long from another seed found one lower by over 0.1 eV for 29 (18%), by 1.12 eV at most, and only a higher one for 25. It found one for 1 of the 2 that had none.", "In 14 random cases with no spin in the narrower cells, VASP's r²SCAN+rVV10 gave the saddles' heights over their two ends within 0.008 eV of this program's on average (1.0% of their mean size), and 0.04 eV at worst."], "search": "The learned potential PET-MAD relaxed 56 starts, and then 32 changes to the lowest. The starts brought the free molecule down onto the layer or into a hole in it, or took its poses from the clean face, so a lower form may lie behind a barrier. One more had DFT's state on the clean face, held while the spectators settled. Another learned potential relaxed the lowest again. DFT relaxed 6 of the proposed structures.", "reaction": "Ru(dmpd)2(g) → Ru(dmpd)2*", "its_energy_eV": {"covered": {"rev-vdW-DF2": -1.23, "r²SCAN+rVV10": -1.71, "optB88-vdW": -1.27, "RPBE": 1.42, "range": "3.13 eV, 222% of their mean size (0.48 eV without RPBE)", "signs": "differ, but only by RPBE's"}, "clean": {"rev-vdW-DF2": -1.45, "r²SCAN+rVV10": -1.95, "optB88-vdW": -1.42, "RPBE": 0.96}}, "rise_from_the_clean_face_eV": {"rev-vdW-DF2": 0.22, "r²SCAN+rVV10": 0.25, "optB88-vdW": 0.15, "RPBE": 0.47, "range": "0.32 eV, 117% of their mean size (0.10 eV without RPBE)", "signs": "agree"}, "in_rev-vdW-DF2": {"bonded": "C to 1 Ru (×2); C to 3 Ru; H to 1 Ru", "bonded_on_the_clean_face": "C to 1 Ru (×2); C to 3 Ru", "bonds_to_the_slab_Å": {"C20–Ru(s)": [2.27], "C30–Ru(s)": [2.29], "C31–Ru(s)": [2.16, 2.34, 2.37], "H32–Ru(s)": [2.01]}, "own_bonds_Å": {"Ru1–C2": 2.16, "Ru1–C5": 2.17, "C2–C5": 1.43, "C5–C6": 1.51, "Ru1–C10": 2.21, "C5–C10": 1.44, "Ru1–C12": 2.17, "C10–C12": 1.43, "Ru1–C13": 2.11, "C12–C13": 1.44, "C12–C16": 1.51, "Ru1–C20": 2.36, "Ru1–C23": 2.22, "C20–C23": 1.45, "C23–C24": 1.5, "Ru1–C28": 2.21, "C23–C28": 1.41, "C28–C30": 1.47, "C30–C31": 1.5, "C31–H32": 1.16, "C31–H33": 1.14, "C30–C34": 1.52}, "bader_charge_e": -0.26, "bader_charges_e": {"Ru1": 0.68, "C2": -0.11, "C5": -0.07, "C6": 0.02, "C10": -0.11, "C12": -0.06, "C13": -0.1, "C16": 0.02, "C20": -0.25, "C23": -0.06, "C24": 0.03, "C28": -0.12, "C30": -0.11, "C31": -0.32, "C34": 0.01}, "work_function_eV": {"the_layer_alone": 4.45, "with_it": 3.65}, "wavenumbers_cm-1": "37 43 47 62 78 101 107 125 148 162 177 187 192 209 216 222 235 241 273 284 319 324 354 373 393 398 408 417 426 438 462 465 474 523 540 563 587 591 734 769 783 813 843 848 852 857 869 902 918 953 964 972 983 986 993 993 1004 1011 1017 1027 1046 1061 1105 1119 1179 1224 1226 1264 1268 1331 1339 1343 1352 1355 1357 1364 1383 1403 1415 1417 1420 1423 1432 1433 1439 1445 1467 1471 1478 2248 2485 2648 2865 2875 2911 2924 2933 2970 2978 2978 2995 2997 2998 3002 3008 3019 3022 3029 3037 3067 3095", "to_the_nearest_spectators_Å": ["C28–H(l) 2.64"], "structure_Å": "Ru1 0.00 0.00 3.81; C2 1.22 -0.19 5.58; H3 0.63 0.05 6.47; H4 2.22 0.26 5.60; C5 1.14 -1.47 4.93; C6 2.38 -2.16 4.43; H7 3.18 -1.43 4.23; H8 2.76 -2.85 5.20; H9 2.20 -2.74 3.51; C10 -0.12 -2.06 4.58; H11 -0.07 -2.97 3.98; C12 -1.40 -1.43 4.65; C13 -1.54 -0.12 5.25; H14 -1.20 0.07 6.27; H15 -2.48 0.39 5.01; C16 -2.54 -2.08 3.91; H17 -2.20 -2.68 3.06; H18 -3.11 -2.73 4.60; H19 -3.25 -1.32 3.53; C20 -1.40 0.98 2.18; H21 -1.01 -0.06 2.02; H22 -2.46 0.96 2.45; C23 -0.63 1.94 2.95; C24 -1.39 3.05 3.62; H25 -2.25 2.65 4.19; H26 -1.81 3.73 2.85; H27 -0.76 3.63 4.30; C28 0.78 1.91 3.02; H29 1.23 2.68 3.66; C30 1.78 1.10 2.31; C31 1.60 -0.21 1.60; H32 0.66 -0.85 1.85; H33 2.48 -0.89 1.86; C34 3.18 1.33 2.87; H35 3.94 0.76 2.30; H36 3.24 1.00 3.92; H37 3.46 2.39 2.83; Ru(s) -1.13 1.27 -0.05; Ru(s) 1.65 1.28 0.03; Ru(s) 0.27 -1.11 -0.11; Ru(s) 3.00 -1.11 -0.08; H(l) 0.39 4.38 2.17"}, "run_times": ["a search for a fragment's layers with the learned potential PET-MAD (244 atoms): 5,777 s on 16 vCPUs (AMD EPYC).", "anneals by molecular dynamics, and relaxations with a learned potential, and not DFT (118 atoms): 135 s on one shared H100.", "relaxations with a learned potential, and not DFT, 2 runs (118 to 155 atoms): 2 to 4 s each on one shared H100.", "rev-vdW-DF2 relaxation of a slab in our DFT code, 11 runs (118 to 155 atoms): 189 to 4,364 s each on 16 vCPUs (AMD EPYC, Intel Xeon).", "rev-vdW-DF2 single point on a slab in our DFT code, with a search for lower electronic states, 3 runs (118 atoms): 86 to 2,611 s each on 16 vCPUs (AMD EPYC, Intel Xeon).", "a search for a fragment's poses with the learned potential PET-MAD (137 atoms): 585 s on 16 vCPUs (AMD EPYC).", "a search for a fragment's poses among spectators with the learned potential PET-MAD (155 atoms): 978 s on 16 vCPUs (Intel Xeon).", "a search for spectators' places around a held fragment with the learned potential PET-MAD (155 atoms): 151 s on 16 vCPUs (Intel Xeon).", "r²SCAN+rVV10 single point on a slab in our DFT code, with a search for lower electronic states, 2 runs (118 to 155 atoms): 997 to 1,009 s each on 16 vCPUs (AMD EPYC, Intel Xeon).", "optB88-vdW single point on a slab in our DFT code, with a search for lower electronic states, 2 runs (118 to 155 atoms): 162 to 189 s each on 16 vCPUs (AMD EPYC).", "RPBE single point on a slab in our DFT code, with a search for lower electronic states, 2 runs (118 to 155 atoms): 199 to 447 s each on 16 vCPUs (Intel Xeon).", "a run of our DFT code that needed more memory (155 atoms): 607 s on 16 vCPUs (AMD EPYC).", "rev-vdW-DF2 single point on a slab in our DFT code, with a search for lower electronic states (155 atoms): 522 s on 32 vCPUs (AMD EPYC).", "rev-vdW-DF2 force constants of an adsorbate by finite differences in our DFT code, 7 runs (155 atoms): 1,621 to 5,784 s each on 16 vCPUs (AMD EPYC, Intel Xeon)."]}